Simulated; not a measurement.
{"material": "amorphous SiO₂/largely crystalline HfO₂ with an oxide layer of 75% Nb and 25% Ge", "family": "dipole layers between amorphous silica and largely crystalline hafnia", "design": {"dopant": "Ge", "codopant": "Nb", "share": 75}, "added_cations_1e14_per_cm2": {"Ge": 1.81, "Nb": 5.44}, "method": "Learned potentials made this structure. NEP89 quenched the two films, and PET-MAD relaxed them, and then, with every mass set to 25 u, melted the middle of the stack at 5000 K, held it at 3200 K for 4.5 ps, cooled it to 1400 K in 9 ps and then to 100 K, and relaxed it. r²SCAN at 500 eV (PAW, Γ point, dipole correction) then relaxed it for up to 12 steps, towards 0.12 eV/Å. Atoms tagged 0 stayed where the potentials put them, and those tagged 2 moved as one body. The undoped stacks' and crystalline oxides' values were calculated beforehand in the DFT code, with the same PAW files. A threshold shift is the vacuum step of a blank, which is the same stack with a layer of HfO₂, less this stack's.", "check_against_measurements": "This method missed its check: for six elements, differences between mean shifts were 0.32 V off, where 0.25 was allowed and predicting no change gives 0.44. That supports a large change's direction, and not its size. The other quantities are unchecked. No measured shift was compared for Ge. No measured shift was compared for Nb.", "limits": "There is no silicon channel, gate metal or fixed charge, and the layer was put at the interface by hand. The potentials have no explicit long-range electrostatics. PET-MAD's energies favour large dipoles more than r²SCAN's do, so it probably exaggerates differences between layers. The slab's free faces can set its gap. The melt's height is fixed by an assumed volume for each oxide, which the added thickness mostly repeats.", "note": "This is one small glass. Its step scatters from glass to glass by 0.6 to 1.2 V, depending on the layer, so only the mean of many is a prediction. A state's shares are as the DFT code divides it among the atoms, and another division would give other shares.", "zero_of_the_shifts": "The blank only adds HfO₂ to HfO₂, which should shift nothing, yet its vacuum step lies 0.26 ± 0.05 V from that of the stack with no layer, for an unknown cause. So the zero of these shifts is unsure by about that much, and those from the blank were mostly more negative than the measured ones. This layer's mean shift is negative from the blank and positive from the stack with no layer, so the calculation doesn't show which way it moves a threshold.", "threshold_shift_of_all_cells_V": {"mean": -0.16, "standard_error": 0.061, "cells": 126, "mean_from_the_stack_with_no_layer": 0.1}, "r2SCAN": {"vacuum_step_hafnia_less_silica_eV": -1.811, "slab_gap_eV": 3.446, "highest_filled_state_shares": {"Si": 0.0, "O": 0.95, "Hf": 0.04, "Nb": 0.01, "Ge": 0.0}, "lowest_empty_state_shares": {"Si": 0.0, "O": 0.32, "Hf": 0.04, "Nb": 0.62, "Ge": 0.01}, "threshold_shift_V": 0.563, "largest_force_left_eV_per_angstrom": 0.083, "dopants": {"Ge": {"effective_coordination_number": 3.95, "oxygen_bond_angstrom": 1.746, "share_of_its_oxygens_on_Si": 0.14, "share_of_its_oxygens_on_Hf": 0.57}, "Nb": {"effective_coordination_number": 4.5, "oxygen_bond_angstrom": 1.904, "share_of_its_oxygens_on_Si": 0.26, "share_of_its_oxygens_on_Hf": 0.63}}, "Si_O_Si_bridges": 42, "oxygens_on_one_Si": 12, "O_O_bonds": 0}, "structure_from_the_learned_potentials": {"cell_angstrom": [10.5, 10.5, 30.0], "elements": "Si O O O O O O Si O Si O O Si O Si Si O O O O O O O Si O Si Si Si O Si O O Si O Si O O O Si Si O O O O O O Si Si O O O O O O Si Si O O O O O Si Si O O O O Si O Si O Si Hf O O Hf O O Hf Hf Hf O O Hf O O Hf O O O O O O Hf Hf O O Hf O O O O O O O O Hf O O Hf O O Hf Hf O O Hf O O O O O O Hf O Hf O O O Hf O O O Hf Hf Hf Hf O O O O O Hf Hf O Nb O O O Nb O O Ge O O Nb O O Nb O O O O O Nb O Nb O O Ge O", "tags": "111010101010111010011001010101100011111010010110000111001101001101000001211112221112221121212212111211121112221221221211222121111212212121212222111111111111111111111111111", "positions_angstrom": [[5.974, 6.275, 12.437], [2.492, 10.252, 11.422], [6.805, 0.707, 16.791], [4.388, 4.452, 6.309], [1.716, 5.864, 13.768], [7.135, 4.186, 6.242], [2.254, 2.397, 11.882], [8.097, 5.47, 6.617], [7.867, 3.226, 9.924], [2.338, 1.19, 6.053], [6.194, 1.315, 10.029], [5.652, 2.505, 7.686], [5.531, 8.026, 9.859], [5.698, 6.79, 10.92], [8.63, 6.673, 11.774], [0.326, 8.301, 8.678], [8.422, 8.305, 11.775], [5.387, 7.601, 8.286], [7.51, 8.94, 7.22], [8.434, 0.456, 10.84], [0.97, 2.869, 15.915], [2.685, 3.723, 8.021], [7.8, 0.941, 7.81], [1.134, 3.443, 11.24], [9.202, 10.196, 5.664], [7.478, 1.867, 10.858], [0.176, 9.542, 5.996], [1.308, 6.218, 12.237], [9.549, 5.746, 5.916], [3.215, 1.199, 11.305], [10.19, 6.428, 12.085], [5.148, 8.707, 6.024], [6.307, 1.23, 8.458], [0.181, 9.492, 7.61], [2.611, 8.742, 10.807], [5.35, 4.796, 12.603], [9.489, 8.628, 9.572], [4.144, 8.698, 10.32], [7.517, 4.75, 9.364], [5.132, 10.328, 6.281], [7.552, 6.176, 12.895], [1.743, 5.409, 6.081], [5.978, 4.854, 8.522], [1.673, 4.989, 11.195], [0.517, 6.892, 7.888], [3.378, 1.675, 9.751], [4.582, 4.041, 18.081], [0.481, 6.482, 6.314], [0.49, 7.967, 5.528], [2.345, 2.781, 5.595], [3.814, 0.568, 5.735], [6.808, 9.033, 9.947], [1.65, 8.562, 9.533], [0.19, 3.364, 12.56], [2.765, 4.144, 6.451], [6.256, 7.944, 6.956], [8.071, 5.804, 10.496], [4.52, 1.389, 12.221], [8.501, 5.274, 8.192], [6.982, 2.42, 12.266], [6.557, 0.323, 5.618], [7.849, 10.387, 6.549], [6.188, 7.913, 14.782], [7.624, 8.654, 14.597], [1.267, 0.123, 5.423], [0.995, 2.82, 9.733], [5.297, 0.058, 7.906], [2.272, 2.344, 8.766], [1.971, 1.234, 7.636], [5.749, 4.013, 7.132], [7.004, 6.656, 6.337], [8.316, 9.318, 10.502], [9.836, 2.075, 24.142], [1.46, 0.313, 20.835], [4.353, 0.255, 20.056], [0.642, 2.248, 20.467], [7.089, 7.409, 20.851], [3.438, 3.824, 24.568], [1.995, 7.322, 23.046], [4.586, 5.572, 24.134], [1.586, 2.84, 14.002], [1.706, 0.917, 14.089], [1.736, 7.235, 20.94], [9.834, 5.574, 24.15], [5.836, 5.573, 22.549], [5.878, 0.322, 24.516], [7.658, 2.318, 15.843], [0.02, 3.912, 18.774], [8.686, 7.325, 24.577], [1.61, 10.489, 16.829], [8.689, 0.331, 24.576], [4.56, 8.747, 18.416], [8.687, 3.823, 24.572], [4.585, 9.07, 24.14], [0.661, 8.924, 20.482], [0.585, 9.067, 22.565], [8.358, 6.979, 17.15], [8.436, 3.427, 19.464], [2.439, 8.716, 14.778], [0.629, 3.826, 24.514], [6.864, 3.856, 20.918], [9.661, 3.975, 20.962], [3.259, 3.894, 17.182], [3.113, 9.071, 22.752], [5.29, 9.016, 15.586], [6.833, 9.502, 18.656], [3.252, 7.085, 18.873], [8.365, 2.075, 22.752], [0.629, 0.324, 24.515], [7.251, 7.324, 23.043], [6.213, 6.584, 15.732], [3.438, 7.322, 24.567], [9.836, 9.074, 24.152], [6.08, 5.774, 20.402], [8.364, 9.076, 22.765], [3.11, 5.573, 22.751], [8.291, 0.511, 18.523], [0.592, 2.073, 22.559], [0.805, 5.424, 16.376], [6.865, 0.21, 20.984], [0.584, 5.577, 22.563], [3.116, 2.071, 22.758], [5.879, 3.829, 24.515], [5.554, 1.842, 20.502], [3.438, 0.32, 24.571], [5.679, 9.076, 20.364], [8.184, 4.368, 15.823], [8.751, 2.29, 17.53], [9.691, 9.567, 19.23], [7.252, 0.325, 23.048], [3.284, 6.881, 16.878], [8.363, 5.575, 22.762], [5.878, 7.319, 24.511], [0.61, 5.404, 20.393], [7.249, 3.826, 23.043], [1.933, 6.95, 15.522], [4.584, 2.072, 24.147], [4.575, 7.268, 20.496], [5.838, 2.079, 22.564], [10.133, 7.122, 19.504], [0.628, 7.325, 24.524], [5.839, 9.068, 22.558], [2.0, 3.822, 23.042], [2.001, 0.321, 23.044], [5.989, 2.576, 14.756], [9.662, 8.041, 17.862], [3.505, 3.299, 13.964], [1.792, 1.881, 18.755], [8.961, 9.729, 16.889], [1.342, 4.018, 17.341], [5.916, 3.892, 17.117], [2.149, 7.56, 11.821], [8.805, 9.844, 15.106], [4.835, 5.57, 18.7], [4.494, 3.121, 19.392], [5.21, 2.95, 13.171], [10.365, 9.365, 14.538], [1.968, 5.548, 18.882], [7.169, 5.42, 16.863], [0.586, 7.913, 16.788], [1.827, 3.832, 20.97], [9.365, 1.561, 19.936], [5.413, 7.449, 13.442], [7.524, 5.202, 18.822], [5.47, 9.903, 17.207], [4.109, 0.699, 17.314], [2.606, 0.263, 18.403], [8.573, 1.014, 14.705], [2.07, 8.958, 19.023], [1.416, 10.052, 15.079], [6.944, 1.98, 19.144]]}, "structure_after_r2SCAN": {"cell_angstrom": [10.5, 10.5, 30.0], "elements": "Si O O O O O O Si O Si O O Si O Si Si O O O O O O O Si O Si Si Si O Si O O Si O Si O O O Si Si O O O O O O Si Si O O O O O O Si Si O O O O O Si Si O O O O Si O Si O Si Hf O O Hf O O Hf Hf Hf O O Hf O O Hf O O O O O O Hf Hf O O Hf O O O O O O O O Hf O O Hf O O Hf Hf O O Hf O O O O O O Hf O Hf O O O Hf O O O Hf Hf Hf Hf O O O O O Hf Hf O Nb O O O Nb O O Ge O O Nb O O Nb O O O O O Nb O Nb O O Ge O", "tags": "111010101010111010011001010101100011111010010110000111001101001101000001211112221112221121212212111211121112221221221211222121111212212121212222111111111111111111111111111", "positions_angstrom": [[5.936, 6.2, 12.417], [2.487, 10.182, 11.427], [6.628, 0.513, 16.837], [4.388, 4.452, 6.309], [1.641, 5.761, 13.781], [7.135, 4.186, 6.242], [2.193, 2.28, 11.892], [8.097, 5.47, 6.617], [7.85, 3.214, 9.933], [2.338, 1.19, 6.053], [6.185, 1.302, 10.028], [5.652, 2.505, 7.686], [5.526, 7.982, 9.866], [5.691, 6.724, 10.901], [8.608, 6.635, 11.779], [0.326, 8.301, 8.678], [8.425, 8.27, 11.789], [5.387, 7.601, 8.286], [7.51, 8.94, 7.22], [8.413, 0.431, 10.852], [0.817, 2.697, 15.909], [2.685, 3.723, 8.021], [7.8, 0.941, 7.81], [1.103, 3.36, 11.254], [9.202, 10.196, 5.664], [7.462, 1.848, 10.868], [0.176, 9.542, 5.996], [1.277, 6.142, 12.247], [9.549, 5.746, 5.916], [3.191, 1.13, 11.29], [10.163, 6.367, 12.093], [5.148, 8.707, 6.024], [6.307, 1.23, 8.458], [0.181, 9.492, 7.61], [2.599, 8.67, 10.821], [5.294, 4.73, 12.599], [9.483, 8.616, 9.575], [4.132, 8.621, 10.344], [7.514, 4.736, 9.358], [5.132, 10.328, 6.281], [7.514, 6.117, 12.876], [1.743, 5.409, 6.081], [5.978, 4.854, 8.522], [1.649, 4.9, 11.228], [0.517, 6.892, 7.888], [3.366, 1.659, 9.756], [4.382, 3.824, 18.11], [0.481, 6.482, 6.314], [0.49, 7.967, 5.528], [2.345, 2.781, 5.595], [3.814, 0.568, 5.735], [6.796, 8.995, 9.98], [1.642, 8.532, 9.544], [0.14, 3.247, 12.555], [2.765, 4.144, 6.451], [6.256, 7.944, 6.956], [8.063, 5.79, 10.486], [4.495, 1.33, 12.206], [8.501, 5.274, 8.192], [6.946, 2.387, 12.278], [6.557, 0.323, 5.618], [7.849, 10.387, 6.549], [6.08, 7.755, 14.805], [7.531, 8.472, 14.656], [1.267, 0.123, 5.423], [0.984, 2.781, 9.731], [5.297, 0.058, 7.906], [2.272, 2.344, 8.766], [1.971, 1.234, 7.636], [5.749, 4.013, 7.132], [7.004, 6.656, 6.337], [8.31, 9.29, 10.516], [9.556, 1.837, 24.205], [1.226, 0.079, 20.91], [4.115, 0.049, 20.101], [0.42, 2.017, 20.525], [6.839, 7.174, 20.908], [3.158, 3.586, 24.632], [1.715, 7.085, 23.11], [4.306, 5.334, 24.198], [1.524, 2.682, 14.009], [1.689, 0.76, 14.166], [1.484, 6.998, 21.015], [9.554, 5.336, 24.214], [5.556, 5.335, 22.613], [5.598, 0.084, 24.579], [7.48, 2.127, 15.913], [-0.186, 3.696, 18.811], [8.406, 7.088, 24.64], [1.49, 10.292, 16.909], [8.409, 0.093, 24.64], [4.335, 8.567, 18.454], [8.407, 3.585, 24.635], [4.304, 8.832, 24.204], [0.433, 8.689, 20.54], [0.305, 8.83, 22.628], [8.145, 6.762, 17.237], [8.217, 3.206, 19.501], [2.308, 8.536, 14.876], [0.349, 3.588, 24.578], [6.615, 3.607, 20.975], [9.432, 3.755, 20.997], [3.06, 3.68, 17.217], [2.833, 8.833, 22.816], [5.164, 8.827, 15.629], [6.618, 9.3, 18.707], [3.044, 6.868, 18.891], [8.085, 1.838, 22.816], [0.349, 0.087, 24.578], [6.971, 7.087, 23.106], [6.081, 6.388, 15.708], [3.157, 7.085, 24.631], [9.556, 8.836, 24.215], [5.846, 5.54, 20.451], [8.084, 8.839, 22.829], [2.83, 5.335, 22.815], [8.1, 0.29, 18.576], [0.312, 1.836, 22.623], [0.63, 5.235, 16.42], [6.6, -0.019, 21.048], [0.304, 5.34, 22.626], [2.836, 1.834, 22.822], [5.598, 3.592, 24.578], [5.349, 1.644, 20.552], [3.158, 0.083, 24.634], [5.443, 8.854, 20.409], [8.024, 4.182, 15.929], [8.573, 2.08, 17.606], [9.464, 9.331, 19.298], [6.972, 0.088, 23.112], [3.115, 6.666, 16.916], [8.083, 5.338, 22.825], [5.597, 7.081, 24.574], [0.386, 5.182, 20.437], [6.969, 3.588, 23.106], [1.769, 6.763, 15.564], [4.304, 1.835, 24.211], [4.344, 7.05, 20.525], [5.558, 1.841, 22.628], [9.935, 6.905, 19.541], [0.348, 7.087, 24.588], [5.558, 8.831, 22.621], [1.72, 3.584, 23.106], [1.721, 0.084, 23.107], [5.885, 2.465, 14.759], [9.467, 7.832, 17.898], [3.428, 3.187, 13.954], [1.613, 1.658, 18.838], [8.804, 9.542, 16.944], [1.142, 3.809, 17.372], [5.721, 3.67, 17.16], [2.125, 7.479, 11.825], [8.685, 9.684, 15.161], [4.626, 5.355, 18.728], [4.298, 2.915, 19.432], [5.157, 2.882, 13.163], [10.261, 9.266, 14.597], [1.763, 5.331, 18.934], [6.95, 5.221, 16.908], [0.389, 7.709, 16.816], [1.587, 3.608, 21.031], [9.145, 1.344, 19.994], [5.348, 7.351, 13.428], [7.288, 4.983, 18.885], [5.286, 9.717, 17.253], [3.948, 0.527, 17.402], [2.457, 0.048, 18.513], [8.416, 0.848, 14.771], [1.86, 8.735, 19.096], [1.325, 9.906, 15.152], [6.73, 1.742, 19.19]]}, "run_times": ["melt and quench of 2 cells with the learned potential PET-MAD, 64 runs (171 atoms): 3,231 to 6,951 s each on 4 vCPUs (AMD EPYC).", "r²SCAN relaxation, 127 runs (171 atoms): 97 to 907 s each on 16 vCPUs (AMD EPYC, Intel Xeon).", "HSE06 single point, 4 runs (171 atoms): 388 to 1,281 s each on 16 vCPUs (AMD EPYC, Intel Xeon)."]}